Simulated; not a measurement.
{"title": "SiCl₂ leaving (*Si)SiCl₃, on Si(111), with one H on each top Si atom (after 2 HCl)", "sort": "elimination of a divalent product", "process": "chemical etching, by neutral molecules or atoms in a vacuum, with no ions, light or solvent", "equation": "(*Si)SiCl₃ → *SiCl + SiCl₂(g)", "notation": "A star marks an atom that is bound to the rest of the solid, a dot a dangling bond, and (g) one molecule or atom in the gas.", "surface": "Si(111), with one H on each top Si atom. On the reacting Si atom, Cl took the place of H. The surface had already been through (*Si)₃SiCl + HCl(g) → (*Si)₂SiCl₂ + *SiH. Then came (*Si)₂SiCl₂ + HCl(g) → (*Si)SiCl₃ + *SiH. Each earlier step gave the lowest such product that a search found, whatever its barrier.", "series": [{"series": "A surface atom hands back one end group and leaves with two (the atom's end groups: Cl₃; the atom's bonds to the solid: 1; the earlier steps: 2 × HCl; the group that moves: Cl)", "what_changes": "the surface and its site", "here": "Si(111), with one H on each top Si atom; site 1; (*Si)SiCl₃"}, {"series": "A surface atom hands back one end group and leaves with two (the surface: Si(111), with one H on each top Si atom; the site: 1; the atom's end groups: X₃; the atom's bonds to the solid: 1; the earlier steps: 2 × HX; the group that moves: X)", "what_changes": "the halogen X", "here": "Cl"}], "method": {"slab": "The slab was cut from the bulk crystal, with 3 bilayers and an H-capped back. The lowest bilayer and its H are held. For this record DFT relaxed all but the 27 held atoms of the slab's 76 (Si₅₄H₁₉Cl₃), in a periodic cell of 11.53 by 11.53 Å at 120° (1.15 nm²) that is 25 Å high.", "dft": "Plane-wave PAW DFT, with a cutoff of 510 eV (around which the plane waves fade out), a 2×2 mesh of k-points shifted from Γ by 0.5 and 0.5 of a step, Gaussian smearing of 0.01 eV and a dipole correction. Each gas is one molecule in a box, at the same cutoff. Structures were converged on r²SCAN+rVV10's own forces, to 0.03 eV/Å unless a doubt says otherwise, by our optimiser, in which a learned potential only chooses the next point. Each energy is then a single point with a search for lower electronic states, magnetic ones included. The values in HSE06-D3(BJ), rev-vdW-DF2 and RPBE are such single points on r²SCAN+rVV10's structures, and not those methods' own minima or saddles. RPBE has no dispersion term, so can put a state that dispersion binds, as it does a large adsorbed molecule, far too high.", "search": "Paths were searched with the potential PET-MAD (PET-MAD-S 1.6, learned from r²SCAN without spin), with D3(BJ) added. From 3 choices of reacting atoms it relaxed 105 poses with the bonds half made, tried to climb from 13 of them to saddles, and drove the bonds from 10 other starts, and found 6 paths, repeats included. 2 of the lowest paths were then tried in DFT. The record gives the lowest, preferring those without side reactions. Each saddle has a negative curvature in DFT, and was followed down on both sides. A lower path, or another reaction altogether, may exist. Beside those counts, a second search from 31 new starts, with another learned potential, offered DFT two further paths. The path that is given came from it. The lowest product was also sought by a second search, from new starts.", "clusters": "A value “on a cluster” is the slab's in HSE06-D3(BJ), plus the named method's less HSE06-D3(BJ)'s on H17Cl3Si9, which is cut from each structure around the reacting atoms, with H on its 13 cut bonds. A gas is its own cluster. Those runs are the DFT code's, all-electron and scalar-relativistic, with the functionals in x2c-TZVPPall with added diffuse functions, and with no counterpoise correction. CCSD(T) is on restricted Hartree–Fock orbitals, with a frozen core and frozen natural orbitals, in x2c-TZVPPall, and MP2 adds the step to x2c-QZVPPall with diffuse functions, without extrapolating. Whatever the cluster leaves out, such as most of a molecule's binding by dispersion, stays the hybrid's. As a test of the cut, the change from r²SCAN+rVV10 to HSE06-D3(BJ) in the barrier differs by 0.02 eV between cluster and slab, or 1% of that value.", "zero_point_terms": "They are harmonic, from the vibrations of 11 atoms at and around the reacting bonds, with all the others held.", "warnings": "The optimiser's points go through the program's interface for dynamics, which can warn of a trajectory's energy whenever the search jumps to an unrelated structure. A real change of electronic state at a given structure shows against its single point, and is then listed as a doubt."}, "known_errors": ["Against seven measured activation energies of eliminations from silanes, halodisilanes and germanes in the gas, r²SCAN+rVV10 with zero-point terms was off by 0.18 eV on average (8%), and missed our mark on the changes between like reactions (0.28 eV off, or about 100% of their mean size). On those molecules ωB97M-V (7%) and CCSD(T) (5%) met our marks. Taking SiF₂, SiCl₂, GeCl₂ or GeBr₂ out of a whole dimer on a perfect (100) terrace needed about twice the energy that their measured desorption temperatures imply (2.1 eV or 93% more, for an assumed prefactor of 10¹⁴ per second), which missed our mark, so a real face probably loses them by another route.", "In a random 44 steps with a whole barrier, a harder search from another seed moved that by a mean 0.04 eV (3%), and lowered no highest saddle by over 0.05 eV, but in two it found only a barrier 0.3 or 0.5 eV (5 or 48%) higher. Of eight with a partial or stray path, it lowered one by 1.05 eV (75% of those barriers' mean). Of 11 with no barrier, it gave a saddle in one. ", "Energies are electronic ones, extrapolated to no smearing, with no zero-point, thermal or entropy terms and no spin–orbit coupling. They hold for this slab and coverage, and the slab's size wasn't varied for this case.", "A surface that earlier steps prepared may not be in its lowest form. ", "The earlier steps leave the group in a pit, where its neighbours' new atoms can press on it, and its leaving relieves that strain. "], "reacting_bonds": {"mechanism_searched": "The reacting Si atom hands Cl to the Si atom below it, and leaves.", "site_and_mechanism": "directly", "bonds_to_form": ["Si45–Cl73"], "bonds_to_break": ["Si46–Cl73", "Si46–Si45"]}, "outcome": "Two saddles were found on the path. On its path the group first parts from its back bond, and only then hands over its Cl.", "values": [{"quantity": "barrier", "definition": "The energy of saddle 2 less that of the surface before the step. It's the path's largest rise from a minimum to a later saddle.", "eV": {"r²SCAN+rVV10": 1.82, "CCSD(T) on a cluster": 2.08, "HSE06-D3(BJ)": 1.86, "rev-vdW-DF2": 1.56, "RPBE": 1.43, "ωB97M-V on a cluster": 1.91}, "agreement": "The slab's 3 methods with dispersion span 0.30 eV, or 16% of r²SCAN+rVV10's value.", "zero_point_term_to_add_eV": {"r²SCAN+rVV10": -0.05}}, {"quantity": "reverse barrier", "definition": "The energy of saddle 2 less that of the path's end. It's the largest such rise on the way back from the path's end.", "eV": {"CCSD(T) on a cluster": 0.68, "HSE06-D3(BJ)": 0.41, "rev-vdW-DF2": 0.39, "RPBE": 0.49, "ωB97M-V on a cluster": 0.65}, "zero_point_term_to_add_eV": {"r²SCAN+rVV10": 0.0}}, {"quantity": "largest rise", "definition": "Each method's own largest rise from one state to a later one, between the reactants and the products, among the states that it calculated. In r²SCAN+rVV10 it's from the surface before the step to the products apart.", "eV": {"r²SCAN+rVV10": 1.82, "CCSD(T) on a cluster": 2.08, "HSE06-D3(BJ)": 1.95, "rev-vdW-DF2": 1.59, "RPBE": 1.43, "ωB97M-V on a cluster": 1.91}, "agreement": "The slab's 3 methods with dispersion span 0.36 eV, or 20% of r²SCAN+rVV10's value.", "zero_point_term_to_add_eV": {"r²SCAN+rVV10": -0.06}}, {"quantity": "reaction energy", "definition": "The energy of the products apart less that of the surface before the step. It's negative where the step releases energy. The surface after was relaxed from this path's end, and may not be in its lowest form.", "eV": {"r²SCAN+rVV10": 1.82, "CCSD(T) on a cluster": 1.74, "HSE06-D3(BJ)": 1.95, "rev-vdW-DF2": 1.5, "RPBE": 0.76, "ωB97M-V on a cluster": 1.65}, "agreement": "The slab's 3 methods with dispersion agree on the sign, and span 0.45 eV, or 25% of r²SCAN+rVV10's value. RPBE, without dispersion, has the same sign as r²SCAN+rVV10.", "zero_point_term_to_add_eV": {"r²SCAN+rVV10": -0.06}}, {"quantity": "reaction energy before anything leaves", "definition": "The energy of the path's end less that of the surface before the step.", "eV": {"r²SCAN+rVV10": 1.48, "CCSD(T) on a cluster": 1.4, "HSE06-D3(BJ)": 1.45, "rev-vdW-DF2": 1.16, "RPBE": 0.94, "ωB97M-V on a cluster": 1.26}, "agreement": "The slab's 3 methods with dispersion agree on the sign, and span 0.32 eV, or 22% of r²SCAN+rVV10's value. RPBE, without dispersion, has the same sign as r²SCAN+rVV10.", "zero_point_term_to_add_eV": {"r²SCAN+rVV10": -0.05}}, {"quantity": "desorption energy of what leaves", "definition": "The energy of the products apart less that of the path's end. It includes the surface's relaxation afterwards, and no barrier to it was searched for.", "eV": {"HSE06-D3(BJ)": 0.5, "RPBE": -0.18, "ωB97M-V on a cluster": 0.39}, "zero_point_term_to_add_eV": {"r²SCAN+rVV10": -0.02}}], "rate_constants": {"about": "log₁₀ of rates in s⁻¹ over one saddle at one site, by harmonic transition-state theory. Each takes its method's energies, and r²SCAN+rVV10's quantum vibrations of the atoms that the zero-point terms cover, with those under 50 cm⁻¹ raised to that. The spread is that of the methods with dispersion. It isn't the whole error, since tunnelling, other paths, anharmonic motion and the other atoms' entropy are left out. None is given where a barrier is too low for the theory, or from a molecule that the method binds by under 3kT. They haven't been checked against measurements, and aren't rates of growth or etching.", "tables": [{"of": "From the surface before the step over saddle 2.", "rates": [{"celsius": 25, "log10_per_second": {"r²SCAN+rVV10": -17.0, "CCSD(T) on a cluster": -21.5, "HSE06-D3(BJ)": -17.8, "rev-vdW-DF2": -12.6, "RPBE": -10.5, "ωB97M-V on a cluster": -18.5}, "spread_in_decades": 8.9}, {"celsius": 250, "log10_per_second": {"r²SCAN+rVV10": -3.9, "CCSD(T) on a cluster": -6.5, "HSE06-D3(BJ)": -4.4, "rev-vdW-DF2": -1.4, "RPBE": -0.2, "ωB97M-V on a cluster": -4.8}, "spread_in_decades": 5.1}, {"celsius": 600, "log10_per_second": {"r²SCAN+rVV10": 3.1, "CCSD(T) on a cluster": 1.5, "HSE06-D3(BJ)": 2.8, "rev-vdW-DF2": 4.6, "RPBE": 5.3, "ωB97M-V on a cluster": 2.5}, "spread_in_decades": 3.1}]}, {"of": "Backwards from the path's end over saddle 2.", "rates": [{"celsius": 25, "log10_per_second": {"r²SCAN+rVV10": 6.3, "CCSD(T) on a cluster": 0.4, "HSE06-D3(BJ)": 5.0, "rev-vdW-DF2": 5.3, "RPBE": null, "ωB97M-V on a cluster": 1.0}, "spread_in_decades": 5.9}, {"celsius": 250, "log10_per_second": {"r²SCAN+rVV10": 8.7, "CCSD(T) on a cluster": 5.4, "HSE06-D3(BJ)": 8.0, "rev-vdW-DF2": 8.2, "RPBE": null, "ωB97M-V on a cluster": 5.7}, "spread_in_decades": 3.3}, {"celsius": 600, "log10_per_second": {"r²SCAN+rVV10": 10.0, "CCSD(T) on a cluster": 8.0, "HSE06-D3(BJ)": 9.6, "rev-vdW-DF2": 9.7, "RPBE": null, "ωB97M-V on a cluster": 8.2}, "spread_in_decades": 2.0}]}]}, "notes": ["A separate search over sites and conformers found no product of this equation alone that lies more than 0.05 eV below this path's.", "CCSD(T) on a cluster gave no energy for saddle 1. A closed shell or a doublet on the cluster can't stand for the slab's spin.", "HSE06-D3(BJ)'s values, and those on a cluster that build on them, are less sure, since the program warned of saddle 2 (dispersion reference change).", "rev-vdW-DF2's values are less sure, since the program warned of saddle 1 (changed spin).", "ωB97M-V on a cluster gave no energy for saddle 1. A closed shell or a doublet on the cluster can't stand for the slab's spin."], "states": {"about": "All of these are r²SCAN+rVV10's, unless a key names another method. An atom's number is its place in the cell, and a bonded neighbour is any atom within about 1.3 times the sum of the covalent radii, which at a saddle can be a mere contact. Energies count from the surface before the step, with any arriving gas far away. An imaginary wavenumber is from DFT's curvature along a direction that the optimiser's model gave, so its size is a lower limit. Stiff vibrations are the harmonic ones above 1300 cm⁻¹, of the atoms around the reacting bonds alone. Bader's charges are left out where their basins were doubtful, and on a slab with covalent bonds between like atoms, where their signs can mislead. Löwdin's are on another scale, and are too positive by the electrons that their orbitals miss, as their mean shows. Atoms' moments are Hirshfeld's. A slab's gap and edges are those of the whole thin slab at its k-points, surface states and underside included, so they aren't the material's own. Those points omit Γ, so they can overstate even the slab's gap, and serve only to compare states. Where a molecule has no bound empty level, its LUMO is a state of its box. The dipole is the whole cell's, and is positive where its positive end is on top.", "in_order": [{"state": "the surface before the step", "is": "a minimum", "energy_eV": 0.0, "lengths_Å": {"Si45–Cl73": 3.88, "Si46–Cl73": 2.05, "Si46–Si45": 2.42}, "stiff_vibrations_per_cm": [2184, 2186], "bonded_neighbours_Å": {"Si45": "Si54 2.35, Si48 2.35, Si46 2.42, Si30 2.51", "Si46": "Cl72 2.05, Cl73 2.05, Cl75 2.07, Si45 2.42", "Cl73": "Si46 2.05"}, "loewdin_charges_e": {"Si45": -0.01, "Si46": 0.88, "Cl73": -0.2, "mean of all atoms": 0.04}, "gap_eV": {"r²SCAN+rVV10": 1.48, "HSE06-D3(BJ)": 1.91}, "band_edges_from_the_vacuum_eV": {"r²SCAN+rVV10": {"highest_filled": -5.42, "lowest_empty": -3.94}, "HSE06-D3(BJ)": {"highest_filled": -5.68, "lowest_empty": -3.77}}, "dipole_e_Å": -0.22}, {"state": "the path's start", "is": "a minimum", "energy_eV": 0.0, "lengths_Å": {"Si45–Cl73": 3.87, "Si46–Cl73": 2.05, "Si46–Si45": 2.42}}, {"state": "saddle 1", "is": "a saddle", "energy_eV": 1.59, "lengths_Å": {"Si45–Cl73": 3.63, "Si46–Cl73": 2.07, "Si46–Si45": 4.32}, "angles_deg": {"Si46–Cl73–Si45": 95, "Si46–Si45–Cl73": 28}, "imaginary_wavenumber_per_cm": 70, "stiff_vibrations_per_cm": [2155, 2182], "bonded_neighbours_Å": {"Si45": "Si48 2.32, Si30 2.32, Si54 2.32", "Si46": "Cl75 2.05, Cl72 2.06, Cl73 2.07, Si52 2.79", "Cl73": "Si46 2.07"}, "loewdin_charges_e": {"Si45": 0.02, "Si46": 0.85, "Cl73": -0.21, "mean of all atoms": 0.04}, "moments_muB": {"cell": 0.0, "Si45": -0.51, "Si46": 0.36}, "gap_eV": {"r²SCAN+rVV10": 0.51, "HSE06-D3(BJ)": 0.78}, "dipole_e_Å": -0.23, "other_bonds_since_the_reactants": "Si46–Si52 formed"}, {"state": "intermediate 1", "is": "a minimum", "energy_eV": 1.54, "lengths_Å": {"Si45–Cl73": 3.66, "Si46–Cl73": 2.06, "Si46–Si45": 4.48}, "other_bonds_since_the_reactants": "Si46–Si52 formed"}, {"state": "saddle 2", "is": "a saddle", "energy_eV": 1.82, "lengths_Å": {"Si45–Cl73": 2.78, "Si46–Cl73": 2.2, "Si46–Si45": 3.93}, "angles_deg": {"Si46–Cl73–Si45": 104, "Si46–Si45–Cl73": 33}, "imaginary_wavenumber_per_cm": 64, "stiff_vibrations_per_cm": [2184, 2198], "bonded_neighbours_Å": {"Si45": "Si48 2.31, Si54 2.33, Si30 2.38", "Si46": "Cl72 2.08, Cl75 2.09, Cl73 2.20, Si52 2.60", "Cl73": "Si46 2.20"}, "loewdin_charges_e": {"Si45": 0.28, "Si46": 0.66, "Cl73": -0.2, "mean of all atoms": 0.04}, "gap_eV": {"r²SCAN+rVV10": 0.4, "HSE06-D3(BJ)": 0.79}, "dipole_e_Å": -0.49, "other_bonds_since_the_reactants": "Si46–Si52 formed"}, {"state": "the path's end", "is": "a minimum", "energy_eV": 1.48, "lengths_Å": {"Si45–Cl73": 2.18, "Si46–Cl73": 2.78, "Si46–Si45": 4.3}, "stiff_vibrations_per_cm": [2162, 2168], "bonded_neighbours_Å": {"Si45": "Cl73 2.18, Si48 2.32, Si54 2.33, Si30 2.45", "Si46": "Cl72 2.09, Cl75 2.11", "Cl73": "Si45 2.18"}, "loewdin_charges_e": {"Si45": 0.31, "Si46": 0.52, "Cl73": -0.17, "mean of all atoms": 0.04}, "gap_eV": {"r²SCAN+rVV10": 1.53, "HSE06-D3(BJ)": 1.95}, "dipole_e_Å": -0.44}, {"state": "the surface after the step", "is": "a minimum", "lengths_Å": {"Si45–Cl73": 2.14}, "stiff_vibrations_per_cm": [2161, 2163], "bonded_neighbours_Å": {"Si45": "Cl73 2.14, Si48 2.32, Si54 2.32, Si30 2.47", "Cl73": "Si45 2.14"}, "loewdin_charges_e": {"Cl73": -0.25, "mean of all atoms": 0.04}, "gap_eV": {"r²SCAN+rVV10": 1.52, "HSE06-D3(BJ)": 1.95}, "band_edges_from_the_vacuum_eV": {"r²SCAN+rVV10": {"highest_filled": -5.24, "lowest_empty": -3.72}, "HSE06-D3(BJ)": {"highest_filled": -5.48, "lowest_empty": -3.53}}, "dipole_e_Å": -0.09}, {"state": "the leaving gas", "is": "a molecule of SiCl₂", "bonded_neighbours_Å": {"Si46": "Cl72 2.08, Cl75 2.08"}, "loewdin_charges_e": {"Si46": 0.6, "mean of all atoms": 0.06}, "homo_lumo_gap_eV": {"r²SCAN+rVV10": 3.3, "HSE06-D3(BJ)": 4.12}}]}, "structures": {"about": "Positions in Å of the reacting groups and the atoms that hold them, with the vacuum along +z. The minima and saddles are r²SCAN+rVV10's. The slab is periodic in its plane, so two bonded atoms may be printed a cell apart.", "the path's start": "Si30 3.84 2.30 11.62; Si45 3.84 2.06 14.11; Si46 3.85 3.05 16.32; Si48 5.87 0.96 14.56; Si52 -0.09 4.40 14.47; Si54 1.81 0.96 14.55; Cl72 3.81 1.40 17.56; Cl73 5.50 4.09 16.95; Cl75 2.27 4.19 16.94", "saddle 1": "Si30 3.84 2.23 11.41; Si45 3.83 2.15 13.73; Si46 1.54 3.99 16.90; Si48 5.77 1.16 14.54; Si52 -0.01 4.40 14.61; Si54 1.94 1.06 14.52; Cl72 0.48 2.58 17.95; Cl73 3.55 3.55 17.08; Cl75 1.27 5.78 17.88", "saddle 2": "Si30 3.84 2.27 11.47; Si45 3.86 1.89 13.82; Si46 1.86 3.75 16.65; Si48 5.87 1.03 14.55; Si52 0.11 4.34 14.82; Si54 1.86 0.95 14.56; Cl72 1.28 2.50 18.21; Cl73 3.95 3.19 16.26; Cl75 2.19 5.57 17.62", "the path's end": "Si30 3.86 2.30 11.56; Si45 3.90 1.96 13.99; Si46 2.25 3.46 17.67; Si48 5.86 0.85 14.55; Si52 -0.15 4.41 14.53; Si54 1.85 1.02 14.59; Cl72 3.46 2.38 18.99; Cl73 4.20 3.29 15.69; Cl75 2.89 5.43 18.02"}, "run_times": ["r²SCAN+rVV10 relaxation, with the learned potential PET-MAD choosing the steps, 11 runs (72 to 76 atoms): 19 to 116 s each on 16 vCPUs (AMD EPYC, Intel Xeon).", "r²SCAN+rVV10 single point, with a search for lower electronic states, 21 runs (72 to 76 atoms): 41 to 183 s each on 16 vCPUs (AMD EPYC, Intel Xeon).", "search for the lowest product with the learned potential PET-MAD and D3(BJ), 3 runs (74 to 76 atoms): 172 to 237 s each on 16 vCPUs (AMD EPYC).", "r²SCAN+rVV10 relaxation of a molecule in the DFT code, with the learned potential PET-MAD choosing the steps, 2 runs (2 to 3 atoms): 11 to 15 s each on 8 vCPUs (AMD EPYC).", "r²SCAN+rVV10 single point of a molecule in the DFT code, with a search for lower electronic states, 2 runs (2 to 3 atoms): 14 to 23 s each on 8 vCPUs (AMD EPYC).", "relaxations with the learned potential PET-MAD and D3(BJ) (76 atoms): 95 s on 8 vCPUs (Intel Xeon).", "search for the step's paths with the learned potential PET-MAD and D3(BJ) (76 atoms): 1,253 s on 16 vCPUs (AMD EPYC).", "starts for a second search with the learned potential PET-MAD and D3(BJ) (76 atoms): 255 s on 8 vCPUs (AMD EPYC).", "searches for saddles and their ends with a learned potential, and not DFT (76 atoms): 145 s on one shared H100.", "single points on a second search's paths with the learned potential PET-MAD and D3(BJ) (76 atoms): 56 s on 4 vCPUs (AMD EPYC).", "r²SCAN+rVV10 search for saddles and their ends in the DFT code, with the learned potential PET-MAD choosing the steps, 2 runs (76 atoms): 1,326 to 4,170 s each on 16 vCPUs (AMD EPYC, Intel Xeon).", "first guesses at the step's saddles with the learned potential PET-MAD and D3(BJ) (76 atoms): 221 s on 16 vCPUs (AMD EPYC).", "relaxations with a learned potential, and not DFT (73 atoms): 8 s on one shared H100.", "checks of the proposed structures with the learned potential PET-MAD and D3(BJ) (76 atoms): 16 s on 8 vCPUs (Intel Xeon).", "rev-vdW-DF2 single point of a molecule in the DFT code, with a search for lower electronic states (3 atoms): 13 s on 8 vCPUs (AMD EPYC).", "RPBE single point of a molecule in the DFT code, with a search for lower electronic states (3 atoms): 8 s on 8 vCPUs (AMD EPYC).", "HSE06-D3(BJ) single point of a molecule in the DFT code, with a search for lower electronic states (3 atoms): 13 s on 8 vCPUs (AMD EPYC).", "rev-vdW-DF2 single point, with a search for lower electronic states (76 atoms): 49 s on 16 vCPUs (Intel Xeon).", "RPBE single point, with a search for lower electronic states (76 atoms): 21 s on 16 vCPUs (AMD EPYC).", "HSE06-D3(BJ) single point, with a search for lower electronic states (76 atoms): 14 s on one H200.", "rev-vdW-DF2 single points on 4 structures in the DFT code, with a search for lower electronic states (76 atoms): 188 s on 16 vCPUs (AMD EPYC).", "RPBE single points on 4 structures in the DFT code, with a search for lower electronic states (76 atoms): 137 s on 16 vCPUs (AMD EPYC).", "HSE06-D3(BJ) single points on 4 structures in the DFT code, with a search for lower electronic states (76 atoms): 49 s on one H200.", "r²SCAN+rVV10 force constants by finite differences in the DFT code, 5 runs (73 to 76 atoms): 508 to 2,052 s each on 16 vCPUs (AMD EPYC 9755, Intel Xeon 6975P-C).", "r²SCAN+rVV10 force constants by finite differences in the DFT code (3 atoms): 35 s on 8 vCPUs (AMD EPYC).", "single points of a molecule or a capped cluster in HSE06-D3(BJ), ωB97M-V, r²SCAN+rVV10, in a triple-zeta basis, in the DFT code, 5 runs (3 to 29 atoms): 4 to 58 s each on 8 vCPUs (AMD EPYC, Intel Xeon).", "CCSD(T) of a molecule or a capped cluster in a triple-zeta basis, with MP2 in a quadruple-zeta one, in the DFT code, 4 runs (26 to 29 atoms): 73 to 274 s each on 32 vCPUs (AMD EPYC).", "CCSD(T) of a molecule or a capped cluster in a triple-zeta basis, with MP2 in a quadruple-zeta one, in the DFT code (3 atoms): 5 s on 8 vCPUs (AMD EPYC)."]}